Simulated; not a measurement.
{"conductor": "Ru (hcp)", "boundary": "Σ7 (21-30)[0001] symmetric tilt boundary", "disorientation_deg": 21.8, "guest": "Ti", "series": ["The resistance that guests add to the Σ7 (21-30)[0001] symmetric tilt boundary of Ru (hcp)", "The resistance that Ti adds to conductors' grain boundaries"], "method": "Landauer transmission at zero bias between two semi-infinite perfect crystals, from plane-wave PAW DFT in our DFT code, in r²SCAN, PBEsol and LAK (the meta-GGA of Lebeda, Aschebrock and Kümmel), all on one structure. The junction's potential comes from a slab of 109 atoms, with about 15 Å or more of each crystal, k-points that span 38 Å or more, a Gaussian smearing of 0.1 eV and no search for lower electronic states. Each crystal's potential comes from a bulk run of its own. The plane waves fade out smoothly around 450 eV in r²SCAN, 360 eV in PBEsol and 570 eV in LAK. The conductance per area, G, is averaged over the electrons' energies at 300 K, with the atoms at rest, and is summed over 891 inequivalent k-points in r²SCAN, which the program refined. With G₁ and G₂ the perfect crystals' ballistic conductances, the specific resistance is 1/G − (1/G₁ + 1/G₂)/2, a formula that takes the arriving electrons' directions to be randomised. 1 fΩ m² is 10⁻¹⁵ Ω m². Those sizes and methods are of the cell with 3.28 guests per nm². The clean boundary has the same cutoffs, in its own repeat.", "structure_found_by": "The clean boundary is flat, ordered and at 0 K. 1,330 trials on interatomic potentials, ranked by the learned potential PET-MAD, proposed its forms. r²SCAN relaxed the best in a periodic bicrystal, whose boundaries are about 12 Å apart, and this is the lowest that ended soundly, or the simplest that ties with it. It was then set between two perfect crystals at r²SCAN's lattice, which were held at the offset of that bicrystal's grains, and r²SCAN relaxed the 18 Å between them again, in a slab with about 7 Å or more of each. At 1.64 guests per nm², a learned potential proposed the guest's sites, r²SCAN relaxed 7 of them, and the lowest sound one was taken. Each denser cell starts from that site in a smaller repeat, with no new search, so it needn't be the lowest form at its coverage, and whether it would form wasn't calculated. Every cell was relaxed as a bicrystal with guests at one of its two boundaries, whose grains could part and slide, and then between perfect crystals as the clean one was. The guests are an ordered array, and not a random one. The dilute guest had no moment over 0.1 μB, so no cell has spin.", "tests": "On 15 ordered grain boundaries in 11 conductors, 25 Å of each crystal in the slab changed the resistance by at most 0.5%. Relaxing a region about 10 Å thicker around each of those boundaries changed its resistance by at most 2%. As a second code, SIESTA with TBtrans repeated 200 of our smaller ordered boundaries in PBEsol, on the same structures and by the same formula. Of those, 95 had a guest, and 183 were drawn at random. It gave no result on 2 more. Our DFT code's whole resistance differed from SIESTA's by a median 1.3%, and by at most 20%. In seven null tests, in which the guest was the host's own atom in a shaken supercell, the resistance came within 1.5% of the clean boundary's, and our margin for a real change is twice that. Without the refined run, what the guests add in the main method moved by a median 0.2% of the clean boundary's resistance, and by at most 3%, in 51 cells of 19 cases. A null test at copper's coherent twin was then 3.6% off, so without that run the margin is 7% at a boundary that reflects under a tenth.", "lab_check": "We found no usable measurement of what a known amount of an impurity adds to a boundary's resistance. On elemental metals' clean boundaries this method missed its lab check, as in earlier studies, since real polycrystals resisted up to several times as much.", "the_dilute_site": {"about": "In r²SCAN, PBEsol and RPBE, on r²SCAN's structures, scaled to each method's lattice, at a fixed length and at 0 K. A negative energy favours the boundary over the guest's lowest site in the bulk. In 20 tests, twice the area moved such an energy by about 0.04 eV on average (3 to 6% of the mean size), and by 0.2 eV at most. The lab check above isn't of these energies.", "sort": "in place of Ru", "distance_from_the_boundary's_plane_A": 0.71, "segregation_energy_eV": {"r²SCAN": -0.97, "PBEsol": -1.03, "RPBE": -0.94}}, "by_coverage": [{"guests_per_nm2": 1.64, "guests'_spacing_along_their_rows_and_between_those_A": [8.3, 7.3], "doubts": ["Some of these results are doubtful; see the notes after them."], "results": {"r²SCAN": {"specific_resistance_fOhm_m2": 0.663, "conductance_per_fOhm_m2": 0.744, "perfect_crystal's_ballistic_conductance_per_fOhm_m2": 1.47, "percent_of_channels_reflected": 49.3, "program's_estimate_of_the_k_sum's_error_in_the_conductance_percent": 0.7}, "PBEsol": {"specific_resistance_fOhm_m2": 0.662, "conductance_per_fOhm_m2": 0.7422, "perfect_crystal's_ballistic_conductance_per_fOhm_m2": 1.46, "percent_of_channels_reflected": 49.1, "program's_estimate_of_the_k_sum's_error_in_the_conductance_percent": 0.8}, "LAK": {"specific_resistance_fOhm_m2": 0.671, "conductance_per_fOhm_m2": 0.7403, "perfect_crystal's_ballistic_conductance_per_fOhm_m2": 1.47, "percent_of_channels_reflected": 49.6, "program's_estimate_of_the_k_sum's_error_in_the_conductance_percent": 0.8}}, "clean_boundary's_specific_resistance_fOhm_m2": {"r²SCAN": 0.576, "PBEsol": 0.579, "LAK": 0.579}, "added_resistance_fOhm_m2": {"r²SCAN": 0.087, "PBEsol": 0.083, "LAK": 0.092}, "added_as_percent_of_the_clean": {"r²SCAN": 15, "PBEsol": 14, "LAK": 16}, "agreement": "All 3 methods with a value have it raise the resistance, by 14% to 16%.", "in_r²SCAN": {"guest's_neighbours_within_1.25_times_its_shortest_bonds_A": {"Ru": [2.66, 2.69, 2.75, 2.83, 2.83, 2.92, 2.92, 2.93, 2.93, 3.0, 3.0, 3.2, 3.28]}, "widening_over_the_clean_boundary_A": 0.03, "grains'_slide_from_the_start_A": 0.03, "largest_change_in_a_distance_under_3.5_A_from_the_start_A": 0.01, "guest's_Bader_charge_e": 1.49}, "notes_on_the_results": {"doubts": ["In r²SCAN and PBEsol and LAK this cell or the clean one lacks the second, refined self-consistent run, so their difference is less sure."]}}, {"guests_per_nm2": 3.28, "guests'_spacing_along_their_rows_and_between_those_A": [4.3, 7.2], "doubts": ["Some of these results are doubtful; see the notes after them."], "results": {"r²SCAN": {"specific_resistance_fOhm_m2": 0.694, "conductance_per_fOhm_m2": 0.7264, "perfect_crystal's_ballistic_conductance_per_fOhm_m2": 1.46, "percent_of_channels_reflected": 50.4, "program's_estimate_of_the_k_sum's_error_in_the_conductance_percent": 0.9}, "PBEsol": {"specific_resistance_fOhm_m2": 0.694, "conductance_per_fOhm_m2": 0.7244, "perfect_crystal's_ballistic_conductance_per_fOhm_m2": 1.46, "percent_of_channels_reflected": 50.3, "program's_estimate_of_the_k_sum's_error_in_the_conductance_percent": 0.9}, "LAK": {"specific_resistance_fOhm_m2": 0.706, "conductance_per_fOhm_m2": 0.7202, "perfect_crystal's_ballistic_conductance_per_fOhm_m2": 1.47, "percent_of_channels_reflected": 50.9, "program's_estimate_of_the_k_sum's_error_in_the_conductance_percent": 0.8}}, "clean_boundary's_specific_resistance_fOhm_m2": {"r²SCAN": 0.576, "PBEsol": 0.579, "LAK": 0.579}, "added_resistance_fOhm_m2": {"r²SCAN": 0.118, "PBEsol": 0.114, "LAK": 0.128}, "added_as_percent_of_the_clean": {"r²SCAN": 21, "PBEsol": 20, "LAK": 22}, "agreement": "All 3 methods with a value have it raise the resistance, by 20% to 22%.", "in_r²SCAN": {"guest's_neighbours_within_1.25_times_its_shortest_bonds_A": {"Ru": [2.69, 2.7, 2.71, 2.87, 2.87, 2.87, 2.87, 2.95, 2.95, 2.96, 2.96, 3.34, 3.35]}, "widening_over_the_clean_boundary_A": 0.06, "grains'_slide_from_the_start_A": 0.11, "largest_change_in_a_distance_under_3.5_A_from_the_start_A": 0.15, "guest's_Bader_charge_e": 1.49}, "notes_on_the_results": {"doubts": ["In r²SCAN and PBEsol and LAK this cell or the clean one lacks the second, refined self-consistent run, so their difference is less sure."]}}], "the_boundary": {"about": "In r²SCAN, for the clean boundary in the periodic bicrystal. A bond joins atoms within 3.24 Å. An atom is disturbed if its neighbours lie, as a root mean square, over a tenth of the shortest bond from their places in either grain.", "lattice_constants_A": [2.704, 2.704, 4.262], "energy_J_m2": 1.841, "excess_volume_A3_per_A2": 0.29, "repeat's_area_A2": 30.5, "the_boundary's_plane_is": "no mirror or glide plane", "disturbed_atoms_per_nm2": 32.8, "net_bonds_missing_per_nm2": 9.8, "shortest_distances_A": {"bicrystal": {"Ru–Ru": 2.38}, "bulk": {"Ru–Ru": 2.64}}}, "structure_at_3.28_guests_per_nm2": {"guest's_place_among_the_atoms_between_counted_from_0": 20, "repeat_in_the_plane_A": [[4.2623, 0.0, 0.0], [0.0, 7.1544, 0.0]], "lower_crystal": {"fills_the_heights_below_A": 3.178, "vectors_A": [[4.2623, 0.0, 0.0], [0.0, 7.1544, 0.0], [0.0, -2.5551, 0.8851]], "atoms_A": [["Ru", 1.066, 1.726, 5.686], ["Ru", 3.197, 3.259, 5.981]]}, "atoms_between_A": [["Ru", 3.197, 3.767, 3.328], ["Ru", 1.066, 6.832, 3.911], ["Ru", 3.197, 1.212, 4.21], ["Ru", 1.066, 4.276, 4.805], ["Ru", 3.197, 5.817, 5.085], ["Ru", 1.066, 1.718, 5.694], ["Ru", 3.197, 3.248, 5.983], ["Ru", 1.066, 6.334, 6.549], ["Ru", 3.197, 0.708, 6.897], ["Ru", 1.065, 3.761, 7.453], ["Ru", 3.197, 5.304, 7.703], ["Ru", 1.065, 1.222, 8.379], ["Ru", 3.197, 2.751, 8.685], ["Ru", 1.066, 5.821, 9.136], ["Ru", 3.197, 0.176, 9.528], ["Ru", 1.065, 3.251, 10.158], ["Ru", 3.197, 4.808, 10.309], ["Ru", 1.065, 0.676, 11.091], ["Ru", 3.197, 2.197, 11.379], ["Ru", 1.066, 5.427, 11.671], ["Ti", 3.197, 7.088, 12.872], ["Ru", 3.197, 4.402, 12.869], ["Ru", 1.065, 2.726, 12.867], ["Ru", 1.066, 5.425, 14.066], ["Ru", 3.197, 2.197, 14.352], ["Ru", 1.065, 0.676, 14.641], ["Ru", 3.197, 4.805, 15.426], ["Ru", 1.065, 3.246, 15.582], ["Ru", 3.197, 0.174, 16.207], ["Ru", 1.065, 5.82, 16.599], ["Ru", 3.197, 2.749, 17.056], ["Ru", 1.065, 1.221, 17.358], ["Ru", 3.197, 5.303, 18.031], ["Ru", 1.065, 3.762, 18.28], ["Ru", 3.197, 0.703, 18.839], ["Ru", 1.065, 6.329, 19.187], ["Ru", 3.197, 3.244, 19.748], ["Ru", 1.065, 1.712, 20.04], ["Ru", 3.197, 5.813, 20.654], ["Ru", 1.065, 4.271, 20.929], ["Ru", 3.197, 1.21, 21.528]], "upper_crystal": {"fills_the_heights_above_A": 21.672, "vectors_A": [[-4.2623, 0.0, 0.0], [0.0, -7.1544, 0.0], [0.0, 2.5551, 0.8851]], "atoms_A": [["Ru", 3.197, 5.301, 17.984], ["Ru", 1.065, 3.768, 18.279]]}}, "run_times": ["r²SCAN relaxation between two leads, in our DFT code (73 atoms): 12 s on one H200.", "r²SCAN relaxation of a bicrystal and its third vector, in our DFT code (108 atoms): 140 s on 32 vCPUs (AMD EPYC).", "r²SCAN relaxation of a bicrystal and its third vector, in our DFT code (108 atoms): 14 s on one H200.", "r²SCAN relaxation between two leads, in our DFT code, 2 runs (73 to 146 atoms): 97 to 200 s each on 32 vCPUs (AMD EPYC).", "r²SCAN transmission in our DFT code, 2 runs (109 to 218 atoms): 144 to 335 s each on one H100.", "PBEsol transmission in our DFT code, 2 runs (109 to 218 atoms): 140 to 277 s each on one H100.", "LAK transmission in our DFT code, 2 runs (109 to 218 atoms): 173 to 349 s each on one H100.", "r²SCAN transmission in our DFT code (109 atoms): 1,164 s on 32 vCPUs (Intel Xeon).", "PBEsol transmission in our DFT code (109 atoms): 3,491 s on 32 vCPUs (Intel Xeon).", "LAK transmission in our DFT code (109 atoms): 3,828 s on 32 vCPUs (Intel Xeon).", "r²SCAN relaxation of a bicrystal and its third vector, in our DFT code, 2 runs (54 atoms): 72 to 114 s each on 16 vCPUs (AMD EPYC)."]}